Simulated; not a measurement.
{"formula": "Zn2SnO4", "space_group": "P4_122", "property": "lattice thermal conductivity", "of": {"temperature_K": 600}, "method": {"name": "the phonons' Boltzmann equation with three-phonon, four-phonon and isotope scattering, and wave-like tunnelling between branches, on forces from r²SCAN", "program": "The DFT code, phono3py 4.13 and FourPhonon 1.3, with our own scripts for the force constants", "known_error": "In our test of r²SCAN near 300 K on 7 crystals with such strongly damped phonons, it was typically a factor of 1.4 from the measured value, and mostly too low."}, "notes": ["The crystal is taken as perfectly ordered, and any mixing of its elements on one kind of site, as in a solid solution, would usually lower the conductivity, and greatly if their masses differ widely.", "The conductivity is a mean over directions, for the perfect lattice as it is at 0 K, whether or not that survives to this temperature.", "The force constants were fitted to the forces in 50 randomly displaced supercells, with Born charges found by perturbation theory with r²SCAN.", "The strongest bonds set the cubic forces' share, which says little of a loosely held atom.", "The carriers' medians are weighted by the heat that each mode carries, and that of the free path needn't be the product of the other two. These medians follow whichever modes still carry the heat, so more scattering can raise them.", "Branches are counted from the lowest at each wavevector.", "The phonons' mesh has 245 wavevectors, and a listed mode's share of the heat is that of all its equivalent wavevectors together. The modes nearest Γ also stand for the longer waves that the mesh misses, so their shares, and those of the lowest frequencies, depend on the mesh.", "Tunnelling between branches is in the conductivity, and is left out of the shares of the heat and of the medians. Tunnelling isn't calculated again for any figure in grains, with one isotope or without four-phonon scattering.", "The grains' walls are taken to scatter every phonon.", "Wavevectors q are in the reciprocal axes of the conventional cell.", "The values leave out spin–orbit coupling.", "The remaining notes are on the crystal's structure and ground state.", "The gap of an oxide of Zn, Cd, In or tetravalent Sn in r²SCAN is often half the real one."], "caution": "Some of these results are doubtful; see the notes after them.", "values": {"conductivity_W_per_m_K": 4.7, "conductivity_by_axis_W_per_m_K": {"a": 4.6, "b": 4.6, "c": 4.9}, "isotopically_pure_conductivity_W_per_m_K": 4.7, "conductivity_in_100_nm_grains_W_per_m_K": 2.9, "lattice_thermal_diffusivity_mm2_per_s": 1.4, "isochoric_heat_capacity_MJ_per_m3_K": 3.35, "heat_carriers": {"median_free_path_nm": 73, "median_speed_km_per_s": 3.3, "median_lifetime_ps": 19, "percent_of_heat_capacity_that_carries_half_the_heat": 0.26}, "frequency_below_which_heat_is_carried_cm-1": {"50%": 49, "90%": 93}, "percent_of_heat_by_frequency_cm-1": {"0 to 40": 35, "40 to 60": 30, "60 to 80": 20, "80 to 100": 7, "100 to 120": 2, "120 to 140": 1, "140 to 160": 1, "over 160": 5}, "percent_of_heat_by_branch": {"1": 26, "2": 37, "3": 25, "4": 3, "5": 1, "6": 0, "7 to 84": 8}, "modes_that_carry_the_most_heat": [{"branch": 2, "at": "q = (1/7, 0, 0)", "equivalent_wavevectors": 4, "frequency_cm-1": 28, "speed_km_per_s": 3.5, "lifetime_ps": 72, "percent_of_heat": 8.6}, {"branch": 3, "at": "q = (1/7, 0, 0)", "equivalent_wavevectors": 4, "frequency_cm-1": 49, "speed_km_per_s": 6.2, "lifetime_ps": 23, "percent_of_heat": 8.5}, {"branch": 3, "at": "q = (1/7, 0, 1/5)", "equivalent_wavevectors": 8, "frequency_cm-1": 70, "speed_km_per_s": 6.0, "lifetime_ps": 12, "percent_of_heat": 7.3}, {"branch": 2, "at": "q = (0, 0, 1/5)", "equivalent_wavevectors": 2, "frequency_cm-1": 27, "speed_km_per_s": 3.5, "lifetime_ps": 79, "percent_of_heat": 4.6}, {"branch": 2, "at": "q = (1/7, 1/7, 1/5)", "equivalent_wavevectors": 8, "frequency_cm-1": 47, "speed_km_per_s": 3.4, "lifetime_ps": 24, "percent_of_heat": 4.1}, {"branch": 1, "at": "q = (0, 0, 1/5)", "equivalent_wavevectors": 2, "frequency_cm-1": 27, "speed_km_per_s": 3.4, "lifetime_ps": 70, "percent_of_heat": 3.9}, {"branch": 2, "at": "q = (1/7, 0, 1/5)", "equivalent_wavevectors": 8, "frequency_cm-1": 33, "speed_km_per_s": 3.0, "lifetime_ps": 24, "percent_of_heat": 3.5}, {"branch": 1, "at": "q = (1/7, 0, 1/5)", "equivalent_wavevectors": 8, "frequency_cm-1": 31, "speed_km_per_s": 2.8, "lifetime_ps": 27, "percent_of_heat": 3.4}], "heat_capacity_weighted_anharmonic_linewidth_percent_of_frequency": 4.9, "cubic_forces_at_classical_thermal_displacements_percent_of_harmonic": 23, "four_phonon_percent_of_heat_carrying_phonons_scattering": 13, "tunnelling_percent_of_conductivity": 15}, "structure": {"cell": {"a": 6.133, "c": 8.616}, "sites": [["Zn", "4a", 0, 0.2248, 0], ["Zn", "4c", 0.2539, 0.2539, 0.375], ["Sn", "4b", 0.5, 0.2339, 0], ["O", "8d", 0.0103, 0.2553, 0.756], ["O", "8d", 0.2574, 0.4775, 0.9901]], "relaxed_in": "r²SCAN", "starting_structure": "a calculated one from the Alexandria database"}, "ground_state": {"method": "r²SCAN", "program": "dft", "energy_above_hull_meV_per_atom": 8, "magnetic_order": "none"}, "notes_on_the_results": {"notes": ["The conductivity would be 12% higher without four-phonon scattering, and unchanged in the relaxation-time approximation.", "Our own correction for the longest sound waves, which phono3py's mesh samples poorly, gives 20% of the conductivity.", "At 600 K its phonons are strongly damped. Heat then also shifts their frequencies, which is left out, and can change the value by a third or more.", "A separate calculation of its harmonic spectrum, by frozen waves, found no imaginary mode at its own wavevectors."]}, "run_times": {"this_property": ["Drawing of randomly displaced supercells: 2 s on 4 vCPUs (AMD EPYC).", "r²SCAN single point, 54 runs: from 10 s (84 atoms, 4 k-points) to 2.0 min (140 atoms, 6 k-points) on 16 vCPUs, summing to 31 min.", "r²SCAN DFPT permittivity and Born charges with their ground state (28 atoms, 54 k-points, 96-point k-mesh for the field's response in a reduced basis): 3.8 min on 16 vCPUs (AMD EPYC).", "phono3py and FourPhonon, phonon Boltzmann transport with three-phonon scattering and randomly sampled four-phonon processes, after a fit of force constants to given forces (28 atoms, 245 three-phonon q-points): 4.6 min on 16 vCPUs (Intel Xeon).", "Together these used 11 vCPU-hours."]}}